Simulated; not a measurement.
{"formula": "C20H14ClN", "space_group": "P-1", "property": "spin–orbit splittings at the band edges", "method": {"name": "r²SCAN with spin–orbit coupling", "program": "dft", "known_error": "In our tests on 11 semiconductors with no atom heavier than tellurium, r²SCAN's split-off energies were typically 5% under the measured ones (in Carrier and Wei, arXiv:cond-mat/0403409), while its gaps are usually too narrow, and its spin splittings have had only one test against measurement (Sakano et al., arXiv:1205.3005)."}, "notes": ["The bands, and so the gap, were made self-consistent with spin–orbit coupling, with no atom moved.", "The crystal has an inversion, which with time reversal keeps every level twofold, so no band's spins are split.", "Coordinates of k are in the reciprocal axes of the conventional cell.", "The remaining notes are on the crystal's structure and ground state.", "In a crystal of molecules, the gap in r²SCAN+rVV10 was typically 35 to 45% narrower than by G₀W₀ in our tests."], "values": {"r²SCAN_gap_without_the_coupling_eV": 3.08, "r²SCAN_gap_with_the_coupling_eV": 3.08, "valence_top_at": "near k = (0.04, 0.29, −0.46)", "conduction_bottom_at": "zone-boundary point k = (0.5, −0.5, 0.5)", "valence_spin_splitting_meV": 0, "valence_spin_splitting_coefficient_α_eV_Å": 0, "conduction_spin_splitting_meV": 0, "conduction_spin_splitting_coefficient_α_eV_Å": 0}, "structure": {"cell": {"a": 5.535, "b": 10.324, "c": 13.28, "alpha": 103.06, "beta": 89.46, "gamma": 102.05}, "sites": [["C", "2i", 0.0332, 0.1857, 0.2848], ["C", "2i", 0.0437, 0.5806, 0.2521], ["C", "2i", 0.0218, 0.2829, 0.5802], ["C", "2i", 0.0561, 0.7764, 0.5301], ["C", "2i", 0.1131, 0.6336, 0.3561], ["C", "2i", 0.108, 0.2518, 0.3889], ["C", "2i", 0.1928, 0.2146, 0.2059], ["C", "2i", 0.1589, 0.3877, 0.7912], ["C", "2i", 0.2023, 0.9086, 0.7338], ["C", "2i", 0.2271, 0.2522, 0.6227], ["C", "2i", 0.2337, 0.4396, 0.9037], ["C", "2i", 0.2919, 0.3033, 0.727], ["C", "2i", 0.3234, 0.9201, 0.2401], ["C", "2i", 0.3375, 0.3439, 0.4104], ["C", "2i", 0.29, 0.9884, 0.832], ["C", "2i", 0.3525, 0.9205, 0.6478], ["C", "2i", 0.4178, 0.3043, 0.2293], ["C", "2i", 0.4109, 0.9941, 0.3371], ["C", "2i", 0.4774, 0.9291, 0.1568], ["C", "2i", 0.4913, 0.3698, 0.3321], ["H", "2i", 0.1409, 0.1655, 0.1257], ["H", "2i", 0.1489, 0.5137, 0.2045], ["H", "2i", 0.141, 0.8546, 0.2283], ["H", "2i", 0.1631, 0.5301, 0.9381], ["H", "2i", 0.1631, 0.3622, 0.9472], ["H", "2i", 0.2723, 0.6092, 0.3884], ["H", "2i", 0.1786, 0.9853, 0.8991], ["H", "2i", 0.3368, 0.1885, 0.5744], ["H", "2i", 0.3019, 0.9858, 0.4044], ["H", "2i", 0.3925, 0.3934, 0.4901], ["H", "2i", 0.3308, 0.5604, 0.6508], ["H", "2i", 0.4346, 0.4641, 0.9146], ["H", "2i", 0.4506, 0.278, 0.7589], ["H", "2i", 0.5394, 0.3242, 0.1676], ["N", "2i", 0.2768, 0.8543, 0.548], ["Cl", "2i", 0.3707, 0.8294, 0.0348]], "relaxed_in": "r²SCAN+rVV10", "starting_structure": "a measured one from the Crystallography Open Database"}, "ground_state": {"method": "r²SCAN+rVV10", "program": "dft", "energy_above_hull_meV_per_atom": 202, "magnetic_order": "none"}, "notes_on_the_results": {"notes": ["Without the coupling, neither edge is a threefold level that lies clear of the other bands, so no split-off energy is given.", "The remaining notes are on the crystal's structure and ground state.", "Its volume ends 7% smaller than in the measured structure from which it began. The calculation leaves out thermal and zero-point expansion."]}, "run_times": {"this_property": ["r²SCAN single point, 2 runs (72 atoms): 12 s (16 k-points) and 40 s (72 k-points) on 16 vCPUs (Intel Xeon).", "r²SCAN single point with band energies, 2 runs (72 atoms, 16 k-points): 29 s (bands at 81 k-points) and 34 s (bands at 61 k-points) on 16 vCPUs (Intel Xeon).", "r²SCAN+SOC single point with band energies (72 atoms, 16 k-points, with a search for the band edges over many further k-points): 24 s on 16 vCPUs (Intel Xeon).", "Together these used 37 vCPU-minutes."]}}